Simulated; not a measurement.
{"material": "amorphous Lu₀.₆Si₀.₄O₁.₇ on GaN", "family": "amorphous insulators on GaN and silicon carbide", "design": {"channel": "GaN", "host": "Lu", "guest": "Si", "share": 0.4, "nitrogen": 0}, "what": "one cell of amorphous Lu₀.₆Si₀.₄O₁.₇", "formula": "Lu24O68Si16", "method": "Quenched from the melt with the learned potential PET-MAD, which also gave the vibrations, and relaxed with its cell in r²SCAN (our DFT code). The gap with vibrations is from one snapshot, so its difference from the gap at rest is noisy. A gap is at Γ. It passes over one filled level for every 20 anions, and up to as many empty ones that are spread over fewer than ten atoms. The optical permittivity is from r²SCAN in VASP.", "check_against_measurements": {"summary": "Barriers for holes were compared with 18 photoemission values from three groups, mostly of simple oxides on GaN. A change of insulator within one group's values was 0.63 eV off, against 1.03 eV for predicting no change, but among the metal oxides alone it was hardly better than predicting no change. Barriers for electrons failed the same check (1.6 eV off, no better than no change), and oxynitrides, the interface's own dipole and the other properties are unchecked.", "properties": {"barrier for holes": {"bar": "missed, with an error in a change of 0.63 eV, where 0.5 was allowed and predicting no change gives 1.03", "least_change_taken_as_resolved": "0.65 eV"}}, "failed": {"barrier for electrons": "an error in a change of 1.63 eV, against a bar of 0.50 and 1.60 for predicting no change"}}, "known_limit": "Against 12 measured cases on GaN and SiC, ten of this method's conduction edges were within about 0.8 eV, as often high as low. MgO's was about 3 eV too low, and that of an oxide of Al and Ti 1.5 eV too high. So a change in the barrier for electrons between insulators was no better than predicting none.", "caveats": ["By our own rule, a cell is partly crystallised if its cations' strongest Bragg peak is over half a perfect crystal's. Glassy ones have 0.15 to 0.4 of it, and some lie between.", "The hybrid's gaps of these glasses can miss those of real films by about 2 eV either way. Silica's is 9.9 eV against a measured 8.9 (Afanas'ev and Stesmans, 2000), and MgO's barriers on GaN are 2.3 eV for holes and 0.1 for electrons, against a measured 1.2 and 2.8 (Supardan and colleagues, 2019)."], "quench_ps": 13.8, "partly_crystallised": false, "density_g_cm3": 6.532, "optical_permittivity_zz": 3.066, "gap_ev": {"r2scan": 4.218, "hse06": 5.423, "dielectric_dependent_pbe0": 6.901, "dielectric_dependent_pbe0_with_vibrations": 6.468}, "cations": {"Lu": {"anions_around": 6.375, "median_bond_angstrom": 2.256}, "Si": {"anions_around": 4.0, "median_bond_angstrom": 1.619}}, "largest_force_left_ev_angstrom": 0.023, "structure_from_learned_potential": {"lattice_angstrom": [[11.343, 0.0, 0.0], [0.0, 11.343, 0.0], [0.0, 0.0, 11.343]], "sites_fractional": [["O", 0.0242, 0.5809, 0.6638], ["Lu", 0.215, 0.2497, 0.7294], ["O", 0.8213, 0.4754, 0.7154], ["O", 0.5393, 0.2263, 0.7554], ["Lu", 0.3843, 0.6183, 0.1863], ["Lu", 0.2206, 0.9502, 0.591], ["O", 0.457, 0.5238, 0.4834], ["O", 0.6596, 0.1181, 0.3065], ["Lu", 0.8907, 0.6946, 0.294], ["O", 0.8539, 0.0614, 0.4651], ["O", 0.2389, 0.4751, 0.2467], ["Si", 0.8617, 0.5412, 0.0235], ["Lu", 0.5887, 0.9424, 0.9361], ["O", 0.2699, 0.9008, 0.7706], ["O", 0.6894, 0.052, 0.7817], ["O", 0.032, 0.1492, 0.2806], ["Lu", 0.011, 0.3014, 0.9221], ["Lu", 0.6786, 0.4474, 0.2557], ["O", 0.1089, 0.9966, 0.1378], ["O", 0.943, 0.9176, 0.9331], ["O", 0.6261, 0.3707, 0.5327], ["O", 0.87, 0.0095, 0.1508], ["O", 0.648, 0.3223, 0.128], ["O", 0.8347, 0.6332, 0.917], ["O", 0.3676, 0.891, 0.976], ["Lu", 0.7681, 0.2152, 0.0432], ["Si", 0.2655, 0.3793, 0.1358], ["O", 0.8392, 0.2115, 0.8646], ["O", 0.585, 0.7746, 0.8409], ["O", 0.8174, 0.546, 0.3896], ["O", 0.9387, 0.7968, 0.1362], ["O", 0.0964, 0.6672, 0.2898], ["O", 0.1511, 0.4047, 0.0414], ["Lu", 0.5783, 0.7209, 0.4082], ["Si", 0.12, 0.5474, 0.0164], ["Si", 0.9986, 0.0874, 0.1586], ["O", 0.5805, 0.5051, 0.8058], ["O", 0.3849, 0.0361, 0.1693], ["O", 0.0432, 0.3617, 0.7374], ["O", 0.7164, 0.7725, 0.2745], ["Si", 0.3433, 0.6144, 0.4804], ["O", 0.5923, 0.7134, 0.5972], ["Lu", 0.0729, 0.9997, 0.8178], ["Si", 0.954, 0.4553, 0.6679], ["O", 0.994, 0.5706, 0.0801], ["O", 0.4064, 0.9087, 0.5461], ["O", 0.7761, 0.2174, 0.6468], ["O", 0.4139, 0.0984, 0.4086], ["Si", 0.3361, 0.1901, 0.4961], ["Lu", 0.2077, 0.5686, 0.7219], ["O", 0.3276, 0.6901, 0.8403], ["Si", 0.5608, 0.0929, 0.719], ["Lu", 0.458, 0.7993, 0.701], ["Lu", 0.4286, 0.5245, 0.9062], ["O", 0.4869, 0.6414, 0.0369], ["O", 0.1392, 0.1711, 0.8736], ["Lu", 0.662, 0.3642, 0.7171], ["Si", 0.3993, 0.9039, 0.1198], ["O", 0.536, 0.8703, 0.1196], ["Lu", 0.6961, 0.6552, 0.7525], ["O", 0.8873, 0.8312, 0.4139], ["O", 0.2972, 0.4228, 0.7808], ["Si", 0.9007, 0.4314, 0.4061], ["Si", 0.1406, 0.539, 0.3333], ["O", 0.6198, 0.1034, 0.0393], ["O", 0.5272, 0.3463, 0.3316], ["O", 0.3993, 0.3131, 0.5249], ["Si", 0.2772, 0.8195, 0.8867], ["Lu", 0.7241, 0.2032, 0.4608], ["O", 0.1477, 0.9885, 0.4232], ["O", 0.3257, 0.1275, 0.6222], ["Lu", 0.644, 0.7119, 0.1063], ["O", 0.9072, 0.0332, 0.7228], ["O", 0.1443, 0.8165, 0.9385], ["O", 0.109, 0.0994, 0.6436], ["Lu", 0.9027, 0.892, 0.5886], ["Lu", 0.2274, 0.0889, 0.2721], ["Si", 0.4959, 0.9958, 0.4801], ["Lu", 0.7605, 0.9536, 0.3232], ["Lu", 0.5291, 0.1818, 0.1902], ["Lu", 0.0367, 0.133, 0.4698], ["O", 0.3792, 0.4382, 0.0754], ["O", 0.7408, 0.8597, 0.0233], ["O", 0.2143, 0.2161, 0.4292], ["O", 0.2828, 0.2488, 0.1792], ["Lu", 0.1309, 0.796, 0.1355], ["O", 0.3124, 0.8136, 0.1862], ["O", 0.965, 0.1881, 0.0655], ["Si", 0.5019, 0.3896, 0.4645], ["O", 0.3839, 0.7004, 0.3766], ["O", 0.5844, 0.915, 0.4047], ["O", 0.8216, 0.3266, 0.35], ["O", 0.7771, 0.5703, 0.1362], ["Lu", 0.9771, 0.725, 0.812], ["O", 0.2179, 0.631, 0.0717], ["O", 0.4863, 0.9857, 0.7714], ["O", 0.577, 0.0783, 0.5709], ["O", 0.9437, 0.391, 0.5365], ["Si", 0.8097, 0.1284, 0.7523], ["O", 0.3236, 0.6735, 0.6077], ["O", 0.8603, 0.4031, 0.9925], ["Si", 0.8734, 0.8927, 0.0526], ["O", 0.0262, 0.4542, 0.3385], ["O", 0.8367, 0.7658, 0.702], ["O", 0.2163, 0.5464, 0.457], ["O", 0.0971, 0.5717, 0.8795], ["O", 0.5635, 0.5972, 0.2582], ["O", 0.0626, 0.8528, 0.6816]]}, "structure_after_r2scan": {"lattice_angstrom": [[11.421, 0.099, -0.184], [0.099, 11.286, -0.094], [-0.184, -0.094, 11.317]], "sites_fractional": [["O", 0.0255, 0.5739, 0.6545], ["Lu", 0.2075, 0.2502, 0.7341], ["O", 0.8245, 0.4762, 0.7107], ["O", 0.5464, 0.2264, 0.7619], ["Lu", 0.3838, 0.6167, 0.1835], ["Lu", 0.2189, 0.9527, 0.5905], ["O", 0.4615, 0.5251, 0.4842], ["O", 0.6583, 0.1183, 0.3011], ["Lu", 0.8934, 0.6929, 0.2979], ["O", 0.8531, 0.0634, 0.4617], ["O", 0.2385, 0.4735, 0.2431], ["Si", 0.8602, 0.5408, 0.0235], ["Lu", 0.5864, 0.9418, 0.937], ["O", 0.2697, 0.9063, 0.7728], ["O", 0.6914, 0.0431, 0.7759], ["O", 0.0301, 0.1555, 0.2775], ["Lu", 0.0029, 0.2973, 0.9229], ["Lu", 0.6806, 0.4497, 0.2559], ["O", 0.1079, 0.9959, 0.1405], ["O", 0.9435, 0.9036, 0.935], ["O", 0.6292, 0.3705, 0.5484], ["O", 0.8714, 0.0048, 0.1527], ["O", 0.6415, 0.3266, 0.1254], ["O", 0.8323, 0.6328, 0.9171], ["O", 0.3782, 0.895, 0.9746], ["Lu", 0.7607, 0.2175, 0.0418], ["Si", 0.2653, 0.379, 0.1302], ["O", 0.821, 0.2198, 0.8603], ["O", 0.5854, 0.7726, 0.8406], ["O", 0.823, 0.5439, 0.3911], ["O", 0.9413, 0.791, 0.1389], ["O", 0.0981, 0.6654, 0.2917], ["O", 0.1512, 0.4032, 0.0321], ["Lu", 0.5766, 0.7246, 0.407], ["Si", 0.119, 0.5477, 0.0108], ["Si", 0.9956, 0.0853, 0.1584], ["O", 0.5861, 0.5041, 0.8093], ["O", 0.3844, 0.038, 0.1719], ["O", 0.0363, 0.356, 0.7423], ["O", 0.717, 0.7702, 0.2779], ["Si", 0.346, 0.614, 0.4793], ["O", 0.5905, 0.7167, 0.5953], ["Lu", 0.0787, 0.9949, 0.8269], ["Si", 0.9549, 0.4514, 0.6646], ["O", 0.995, 0.5647, 0.0748], ["O", 0.404, 0.9116, 0.5441], ["O", 0.7764, 0.2085, 0.6422], ["O", 0.4052, 0.1007, 0.4094], ["Si", 0.3324, 0.1964, 0.4988], ["Lu", 0.2064, 0.5778, 0.7158], ["O", 0.3286, 0.6933, 0.8389], ["Si", 0.5613, 0.0928, 0.7189], ["Lu", 0.458, 0.8013, 0.6997], ["Lu", 0.4311, 0.5226, 0.9019], ["O", 0.4842, 0.6411, 0.0361], ["O", 0.1371, 0.1702, 0.8778], ["Lu", 0.6757, 0.3576, 0.7341], ["Si", 0.4041, 0.9058, 0.1209], ["O", 0.5411, 0.8739, 0.1251], ["Lu", 0.6964, 0.6536, 0.7497], ["O", 0.8901, 0.8323, 0.4169], ["O", 0.292, 0.428, 0.7768], ["Si", 0.9058, 0.4268, 0.4034], ["Si", 0.1429, 0.5354, 0.3327], ["O", 0.6155, 0.106, 0.0365], ["O", 0.5425, 0.3438, 0.3411], ["O", 0.403, 0.3155, 0.5221], ["Si", 0.2824, 0.8239, 0.888], ["Lu", 0.7216, 0.2091, 0.457], ["O", 0.1484, 0.9924, 0.4204], ["O", 0.3216, 0.1345, 0.624], ["Lu", 0.6425, 0.711, 0.1053], ["O", 0.9118, 0.0329, 0.7359], ["O", 0.1544, 0.8271, 0.945], ["O", 0.1053, 0.0972, 0.6438], ["Lu", 0.9032, 0.8925, 0.5926], ["Lu", 0.2282, 0.0939, 0.2735], ["Si", 0.4905, 0.9981, 0.4793], ["Lu", 0.7575, 0.9537, 0.3223], ["Lu", 0.5256, 0.1852, 0.1864], ["Lu", 0.0329, 0.1363, 0.4678], ["O", 0.3768, 0.4367, 0.0718], ["O", 0.7407, 0.8573, 0.0252], ["O", 0.2095, 0.2235, 0.4311], ["O", 0.2849, 0.2489, 0.176], ["Lu", 0.1336, 0.7965, 0.1413], ["O", 0.3187, 0.8137, 0.1805], ["O", 0.9575, 0.1784, 0.0578], ["Si", 0.5088, 0.3895, 0.4725], ["O", 0.3813, 0.6977, 0.3739], ["O", 0.5798, 0.9187, 0.4033], ["O", 0.8235, 0.3243, 0.3448], ["O", 0.7806, 0.5713, 0.1377], ["Lu", 0.9723, 0.7288, 0.818], ["O", 0.2145, 0.6305, 0.0729], ["O", 0.4862, 0.9884, 0.77], ["O", 0.5712, 0.0817, 0.5709], ["O", 0.9465, 0.3797, 0.5339], ["Si", 0.8066, 0.1238, 0.7517], ["O", 0.3262, 0.6778, 0.6055], ["O", 0.8539, 0.4015, 0.9927], ["Si", 0.8739, 0.8861, 0.0542], ["O", 0.0296, 0.4514, 0.3392], ["O", 0.8346, 0.7657, 0.7004], ["O", 0.2216, 0.5426, 0.457], ["O", 0.0968, 0.5798, 0.8748], ["O", 0.564, 0.5983, 0.2565], ["O", 0.0622, 0.8478, 0.6862]]}, "run_times": ["r²SCAN and HSE06 on the channel's crystal in our DFT code (4 atoms): 11 s on 16 vCPUs (Intel Xeon).", "melt, quench and vibrations of the glass with PET-MAD, 6 runs (108 atoms): 1,813 to 1,977 s each on 4 vCPUs (AMD EPYC, Intel Xeon).", "r²SCAN relaxation of the glass in our DFT code, 6 runs (108 atoms): 291 to 791 s each on 16 vCPUs (AMD EPYC).", "levels of the glass in our DFT code, once with HSE06 and twice with dielectric-dependent PBE0, 6 runs (108 atoms): 370 to 721 s each on 16 vCPUs (AMD EPYC, Intel Xeon).", "melt and quench of the insulator on the channel with PET-MAD, 10 runs (285 atoms): 726 to 1,690 s each on 16 vCPUs (AMD EPYC, Intel Xeon).", "r²SCAN relaxation of the stack in our DFT code, 10 runs (375 atoms): 449 to 918 s each on 16 vCPUs (AMD EPYC, Intel Xeon)."]}